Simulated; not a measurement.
{"material": "amorphous Er₀.₇Hf₀.₃O₁.₆₅ on 3C-SiC", "family": "amorphous insulators on silicon, germanium and other cubic channels", "design": {"channel": "3C-SiC", "host": "Er", "guest": "Hf", "share": 0.3, "nitrogen": 0}, "what": "one cell of amorphous Er₀.₇Hf₀.₃O₁.₆₅", "formula": "Er26Hf11O61", "method": "Quenched from the melt with the learned potential PET-MAD, which also gave the vibrations, and relaxed with its cell in r²SCAN (our DFT code). The gap with vibrations is from one snapshot, so its difference from the gap at rest is noisy. A gap is at Γ. It passes over one filled level for every 20 anions, and up to as many empty ones that are spread over fewer than ten atoms. The optical permittivity is from r²SCAN in VASP.", "check_against_measurements": {"summary": "This method failed its check, against internal photoemission from one group on 12 channels and photoemission from seven groups on silicon. Between channels, a change in the insulator's conduction edge over the channel's valence edge was 0.68 eV off (root mean square), where 0.5 was allowed and predicting no change gives 0.70. A change of insulator was 0.69 eV off for electrons, against 0.64, and 0.87 for holes, against 0.92. Without silica, both were about twice as far off as predicting no change. Against internal photoemission, the conduction edges of insulators other than silica lay 0.5 eV too low on silicon, on average, and 0.5 eV too high on germanium. Barriers for holes were 0.7 eV too high on average, and Al₂O₃'s and HfO₂'s on silicon 0.9 to 2.3 eV too high. Nine of the alloy channels weren't compared, SiGe among them. The channel's gap, which the barrier for electrons subtracts, is unchecked, as are the density, the permittivity and the bonds.", "properties": {}}, "known_limit": "Where our DFT code holds a lanthanide's 4f shell in the core, it uses pslibrary's PAW files with an added f projector. That projector was set by agreement with VASP, so a repeat in VASP isn't wholly independent.", "caveats": ["The learned potential treated Er as Y. DFT has Er with its 4f shell in the core, so the edges leave out any 4f levels.", "By our own rule, a cell is partly crystallised if its cations' strongest Bragg peak is over half a perfect crystal's. Glassy ones have 0.15 to 0.4 of it, and some lie between.", "The hybrid's gaps of these glasses can miss those of real films by about 2 eV either way. Silica's is 9.9 eV against a measured 8.9 (Afanas'ev and Stesmans, 2000)."], "quench_ps": 13.8, "partly_crystallised": false, "density_g_cm3": 9.154, "optical_permittivity_zz": 3.95, "gap_ev": {"r2scan": 4.078, "hse06": 5.087, "dielectric_dependent_pbe0": 5.863, "dielectric_dependent_pbe0_with_vibrations": 5.697}, "cations": {"Er": {"anions_around": 6.808, "median_bond_angstrom": 2.283}, "Hf": {"anions_around": 6.182, "median_bond_angstrom": 2.078}}, "largest_force_left_ev_angstrom": 0.049, "structure_from_learned_potential": {"lattice_angstrom": [[11.118, 0.0, 0.0], [0.0, 11.118, 0.0], [0.0, 0.0, 11.118]], "sites_fractional": [["Er", 0.4008, 0.1994, 0.4885], ["O", 0.8687, 0.8068, 0.5723], ["O", 0.6406, 0.54, 0.2363], ["Hf", 0.6986, 0.3096, 0.9152], ["Er", 0.8177, 0.8672, 0.3886], ["Er", 0.2053, 0.3381, 0.6752], ["Hf", 0.6454, 0.1051, 0.1815], ["Er", 0.5691, 0.4226, 0.6434], ["O", 0.3975, 0.5272, 0.3099], ["O", 0.2236, 0.1155, 0.0484], ["O", 0.9769, 0.6218, 0.0434], ["Er", 0.7923, 0.5307, 0.0942], ["O", 0.206, 0.0183, 0.298], ["O", 0.5829, 0.2094, 0.5794], ["O", 0.5139, 0.5576, 0.7859], ["Hf", 0.2821, 0.5302, 0.4598], ["Er", 0.0936, 0.1972, 0.921], ["O", 0.5921, 0.8551, 0.6671], ["Er", 0.2418, 0.0087, 0.696], ["Hf", 0.9835, 0.7538, 0.9153], ["O", 0.7474, 0.3672, 0.7505], ["O", 0.1225, 0.8698, 0.9544], ["O", 0.7582, 0.0805, 0.7582], ["O", 0.159, 0.7584, 0.1699], ["Hf", 0.4462, 0.8249, 0.5639], ["Er", 0.7584, 0.5576, 0.4091], ["O", 0.5477, 0.2508, 0.8281], ["O", 0.4098, 0.309, 0.103], ["Er", 0.5311, 0.3773, 0.2689], ["Er", 0.0692, 0.7329, 0.5574], ["Er", 0.0709, 0.0763, 0.4323], ["O", 0.4055, 0.7642, 0.9128], ["Hf", 0.7342, 0.8096, 0.0991], ["O", 0.7383, 0.5571, 0.6137], ["Er", 0.0134, 0.6613, 0.2543], ["Er", 0.7397, 0.2284, 0.4596], ["O", 0.2489, 0.1846, 0.7987], ["Er", 0.9162, 0.2752, 0.1523], ["O", 0.63, 0.402, 0.4431], ["O", 0.1552, 0.3939, 0.496], ["Er", 0.907, 0.9872, 0.6628], ["O", 0.97, 0.1128, 0.0597], ["O", 0.7293, 0.1709, 0.0286], ["O", 0.8625, 0.3786, 0.9853], ["O", 0.7412, 0.2415, 0.2578], ["Hf", 0.8822, 0.4546, 0.6828], ["Er", 0.5249, 0.6, 0.9744], ["O", 0.4154, 0.0135, 0.5835], ["O", 0.0204, 0.3589, 0.7634], ["O", 0.4202, 0.6404, 0.5398], ["O", 0.0127, 0.2402, 0.3255], ["O", 0.1441, 0.5083, 0.2993], ["Er", 0.5199, 0.6875, 0.3011], ["O", 0.1857, 0.5825, 0.6158], ["Er", 0.8384, 0.0254, 0.9289], ["Er", 0.3918, 0.2035, 0.9327], ["O", 0.2109, 0.1542, 0.5541], ["O", 0.6604, 0.734, 0.4255], ["O", 0.4299, 0.0154, 0.8565], ["O", 0.5297, 0.1554, 0.3159], ["O", 0.0081, 0.0658, 0.8107], ["O", 0.4135, 0.8446, 0.3776], ["O", 0.4912, 0.078, 0.0853], ["O", 0.8691, 0.849, 0.8109], ["O", 0.3796, 0.3908, 0.5745], ["Er", 0.3429, 0.1361, 0.2048], ["O", 0.5525, 0.7682, 0.1198], ["Er", 0.2631, 0.4291, 0.1641], ["Er", 0.323, 0.6201, 0.7476], ["O", 0.6599, 0.9337, 0.9821], ["Er", 0.7425, 0.7307, 0.705], ["O", 0.7228, 0.6757, 0.9741], ["Er", 0.0832, 0.9677, 0.1175], ["O", 0.2537, 0.4437, 0.8327], ["O", 0.8609, 0.0585, 0.4763], ["O", 0.6259, 0.4331, 0.0162], ["Hf", 0.2546, 0.7422, 0.0133], ["O", 0.3044, 0.8144, 0.6705], ["O", 0.201, 0.7105, 0.4112], ["Hf", 0.0162, 0.4091, 0.3937], ["O", 0.8177, 0.7131, 0.2338], ["O", 0.7215, 0.9536, 0.2313], ["O", 0.3329, 0.5853, 0.0604], ["O", 0.9309, 0.6067, 0.7798], ["O", 0.0888, 0.9372, 0.5844], ["O", 0.1549, 0.6672, 0.8757], ["O", 0.9604, 0.5972, 0.4467], ["Er", 0.5712, 0.0641, 0.7173], ["O", 0.105, 0.3572, 0.0585], ["O", 0.8794, 0.3696, 0.5171], ["Er", 0.0724, 0.4863, 0.9105], ["O", 0.3344, 0.8843, 0.1223], ["O", 0.0141, 0.8739, 0.3278], ["Hf", 0.2513, 0.844, 0.3023], ["O", 0.8979, 0.4629, 0.2525], ["O", 0.3315, 0.2913, 0.3244], ["Hf", 0.4781, 0.9139, 0.999], ["O", 0.9051, 0.8676, 0.0473]]}, "structure_after_r2scan": {"lattice_angstrom": [[10.793, -0.097, -0.125], [-0.097, 11.006, -0.133], [-0.125, -0.133, 11.133]], "sites_fractional": [["Er", 0.3972, 0.2, 0.4855], ["O", 0.8594, 0.8005, 0.5809], ["O", 0.6339, 0.5392, 0.2204], ["Hf", 0.7115, 0.2966, 0.8969], ["Er", 0.8125, 0.8612, 0.4003], ["Er", 0.2105, 0.3419, 0.6791], ["Hf", 0.6495, 0.1012, 0.1754], ["Er", 0.5743, 0.4307, 0.6372], ["O", 0.3997, 0.5211, 0.3204], ["O", 0.2297, 0.1232, 0.0386], ["O", 0.9817, 0.619, 0.0483], ["Er", 0.7943, 0.5252, 0.0853], ["O", 0.1946, 0.0251, 0.2939], ["O", 0.5835, 0.2106, 0.575], ["O", 0.5363, 0.5805, 0.7776], ["Hf", 0.2786, 0.5252, 0.4649], ["Er", 0.093, 0.204, 0.9165], ["O", 0.6, 0.8636, 0.6635], ["Er", 0.2428, 0.0118, 0.6954], ["Hf", 0.9782, 0.7497, 0.9178], ["O", 0.7505, 0.373, 0.7397], ["O", 0.1248, 0.8661, 0.947], ["O", 0.7571, 0.1008, 0.7776], ["O", 0.1596, 0.7677, 0.1788], ["Hf", 0.4477, 0.8238, 0.5593], ["Er", 0.7496, 0.5627, 0.4011], ["O", 0.5456, 0.2479, 0.8204], ["O", 0.4145, 0.3115, 0.106], ["Er", 0.5342, 0.3728, 0.2684], ["Er", 0.0602, 0.7322, 0.563], ["Er", 0.0626, 0.0785, 0.4378], ["O", 0.4051, 0.7557, 0.9092], ["Hf", 0.7399, 0.8116, 0.11], ["O", 0.7391, 0.5595, 0.6029], ["Er", 0.0153, 0.6513, 0.2596], ["Er", 0.7342, 0.2238, 0.4522], ["O", 0.2486, 0.1896, 0.7981], ["Er", 0.9116, 0.2721, 0.1459], ["O", 0.6291, 0.4027, 0.44], ["O", 0.1501, 0.3861, 0.499], ["Er", 0.8977, 0.984, 0.6699], ["O", 0.981, 0.1149, 0.057], ["O", 0.7444, 0.1759, 0.0336], ["O", 0.8766, 0.3763, 0.9771], ["O", 0.7345, 0.2493, 0.2543], ["Hf", 0.8884, 0.4589, 0.6715], ["Er", 0.5312, 0.597, 0.9715], ["O", 0.413, 0.0142, 0.5775], ["O", 0.0247, 0.3626, 0.7614], ["O", 0.4175, 0.6368, 0.5542], ["O", 0.0002, 0.2303, 0.3227], ["O", 0.1439, 0.5007, 0.3024], ["Er", 0.5033, 0.6854, 0.2807], ["O", 0.1774, 0.5774, 0.6237], ["Er", 0.844, 0.0231, 0.9353], ["Er", 0.3944, 0.2089, 0.9335], ["O", 0.2091, 0.1542, 0.5555], ["O", 0.6447, 0.7342, 0.4142], ["O", 0.4279, 0.016, 0.8469], ["O", 0.5295, 0.1478, 0.3128], ["O", 0.0082, 0.0634, 0.8137], ["O", 0.3994, 0.8356, 0.3759], ["O", 0.4915, 0.0864, 0.0756], ["O", 0.8584, 0.851, 0.8171], ["O", 0.3811, 0.3866, 0.5752], ["Er", 0.3463, 0.1346, 0.2016], ["O", 0.5519, 0.7698, 0.1126], ["Er", 0.2677, 0.429, 0.1694], ["Er", 0.3267, 0.6291, 0.7466], ["O", 0.6662, 0.9449, 0.0023], ["Er", 0.7301, 0.7212, 0.7164], ["O", 0.7297, 0.6779, 0.9769], ["Er", 0.107, 0.9763, 0.1011], ["O", 0.2693, 0.4497, 0.8372], ["O", 0.8541, 0.0547, 0.4852], ["O", 0.6353, 0.4297, 0.9901], ["Hf", 0.2578, 0.7401, 0.0187], ["O", 0.3018, 0.817, 0.6662], ["O", 0.1917, 0.6965, 0.421], ["Hf", 0.0098, 0.4011, 0.3913], ["O", 0.8219, 0.7128, 0.2443], ["O", 0.7306, 0.9563, 0.2421], ["O", 0.3451, 0.5932, 0.0831], ["O", 0.9264, 0.6103, 0.7814], ["O", 0.0806, 0.9401, 0.5936], ["O", 0.1563, 0.6612, 0.8805], ["O", 0.9537, 0.5886, 0.4498], ["Er", 0.5694, 0.0713, 0.7119], ["O", 0.1131, 0.3606, 0.0577], ["O", 0.877, 0.3573, 0.5143], ["Er", 0.0755, 0.4846, 0.9136], ["O", 0.3301, 0.9019, 0.0992], ["O", 0.0222, 0.8552, 0.3675], ["Hf", 0.2206, 0.8456, 0.3291], ["O", 0.8965, 0.4618, 0.2456], ["O", 0.3296, 0.288, 0.322], ["Hf", 0.4775, 0.9171, 0.9888], ["O", 0.9123, 0.8688, 0.0544]]}, "run_times": ["r²SCAN and HSE06 on the channel's crystal in our DFT code (8 atoms): 9 s on 16 vCPUs (AMD EPYC).", "melt, quench and vibrations of the glass with PET-MAD, 6 runs (98 atoms): 1,581 to 2,340 s each on 4 vCPUs (AMD EPYC).", "r²SCAN relaxation of the glass in our DFT code, 6 runs (98 atoms): 238 to 460 s each on 16 vCPUs (AMD EPYC, Intel Xeon).", "levels of the glass in our DFT code, once with HSE06 and twice with dielectric-dependent PBE0, 6 runs (98 atoms): 352 to 919 s each on 16 vCPUs (AMD EPYC, Intel Xeon).", "melt and quench of the insulator on the channel with PET-MAD, 10 runs (227 atoms): 601 to 1,592 s each on 16 vCPUs (AMD EPYC, Intel Xeon).", "r²SCAN relaxation of the stack in our DFT code, 10 runs (227 atoms): 110 to 354 s each on 16 vCPUs (AMD EPYC, Intel Xeon)."]}